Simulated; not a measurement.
{"material": "amorphous Si₈₂Al₁₈ oxynitride with 74% N", "family": "silicate glasses and oxynitrides", "design": {"base": "Si", "second": "Al", "second_percent": 18, "third": null, "third_percent": 0, "fourth": null, "fourth_percent": 0, "nitrogen": 74}, "nominal_atomic_percent": {"Al": 7.52, "N": 43.09, "O": 15.14, "Si": 34.25}, "method": "One cell of this glass, which learned potentials quenched from the melt and DFT then relaxed. One cell's values scatter about the glass's. Springs kept the hot anions from pairing. So fast a quench leaves more disorder than a real glass has, and the composition may really crystallise or unmix. VASP then calculated the cells in r²SCAN+rVV10 at one k-point, without spin. A cell counts as relaxed if no force is over 0.15 eV/Å. A learned potential proposes how the ions follow a strain or a field, and directions in which it slides are pinned. That can leave one cell's modulus a fifth too high. The moduli are Voigt's averages, an upper bound. Neighbours are counted within 1.32 times the cation's usual distance to its three nearest anions, and their means are over the cations. The mean bond length averages each kind of bond's median. The formation energy is from the elements' crystals and molecules, whose runs had their own cutoff and k-meshes, with no correction. The electrons' responses are plain r²SCAN's. The spectrum is of independent electrons on a finer mesh, with the empty bands raised by HSE06's shift. Tauc's line is fitted where α is 30,000 to 200,000 per cm, and no gap is given where it ends well below the cells' lowest transitions. The index is at 633 nm, from ε∞ in a finite field, with that spectrum's dispersion.", "check_against_measurements": {"summary": "Against measurements on dense films and bulk glasses of oxides and oxynitrides, this method's mean error, and its root-mean-square error in a change, were: density 1% low and 5% (45 cases); Young's modulus 18% low and 21% (29 cases); index 1% high and 3% (34 cases); dielectric constant κ 3% low and 37% (76 cases); Tauc gap 13% low and 23% (31 cases, and 1 with no value). Over amorphous materials of all sorts, they were 1% high and 2% for 50 bond lengths, and 1% high and 13% for 53 coordination numbers. No formation energy or thermal conductivity was compared.", "properties": {"density": {"bar": "met", "least_change_taken_as_resolved": "12%"}, "Young's modulus": {"bar": "missed, with an error in a change of 21% (23% among films), against a bar of 11% and 64% for predicting no change", "least_change_taken_as_resolved": "26%"}, "refractive index": {"bar": "missed, with an error in a change of 4.1% among films, against a bar of 3.5% and 19% for predicting no change", "least_change_taken_as_resolved": "7%"}, "dielectric constant κ": {"bar": "missed, with an error in a change of 37% (45% among films), against a bar of 15% and 90% for predicting no change", "least_change_taken_as_resolved": "45%"}, "Tauc gap": {"bar": "missed, with an error in a change of 23%, against a bar of 9% and 39% for predicting no change", "least_change_taken_as_resolved": "26%"}, "mean bond length": {"bar": "missed, with an error in a change of 2.7% among films, against a bar of 2% and 22% for predicting no change", "least_change_taken_as_resolved": "4%"}, "mean coordination number": {"bar": "missed, with an error in a change of 13% (15% among films), against a bar of 10% and 69% for predicting no change", "least_change_taken_as_resolved": "17%"}}}, "atoms_in_the_cell": {"Al": 8, "N": 44, "O": 16, "Si": 35}, "density_g_per_cm3": 2.834, "youngs_modulus_gpa": 187.616, "mean_coordination": 4.023, "mean_bond_length_angstrom": 1.747, "formation_energy_ev_per_atom": -1.54, "bulk_modulus_gpa": 122.579, "shear_modulus_gpa": 75.354, "failures": [], "structure_from_the_learned_potential": {"cubic_cell_side_angstrom": 10.696, "positions_angstrom": {"Al": [[3.835, 0.02, 9.673], [7.297, 3.338, 1.673], [2.835, 2.466, 8.238], [3.31, 0.828, 4.375], [2.185, 2.637, 2.493], [4.732, 8.302, 8.191], [10.666, 2.319, 7.7], [6.616, 6.179, 10.501]], "N": [[1.556, 7.58, 0.668], [1.868, 2.091, 4.276], [10.251, 9.288, 4.658], [3.446, 1.1, 2.472], [7.185, 3.91, 7.06], [6.287, 4.873, 1.112], [8.956, 3.514, 2.529], [6.453, 8.803, 8.656], [10.424, 3.156, 5.123], [9.851, 6.383, 4.389], [4.931, 1.066, 5.214], [7.572, 2.076, 0.344], [7.442, 7.415, 3.21], [0.946, 2.588, 1.215], [5.568, 5.633, 8.996], [6.807, 5.859, 4.968], [9.767, 1.151, 3.721], [10.134, 0.813, 10.688], [1.04, 8.186, 6.317], [2.654, 9.871, 4.851], [6.218, 2.759, 8.936], [3.734, 3.788, 2.33], [5.545, 0.09, 10.452], [10.52, 4.15, 8.249], [7.518, 2.815, 4.821], [9.638, 6.983, 1.536], [6.072, 2.199, 2.694], [3.417, 8.86, 1.733], [2.84, 4.324, 8.869], [0.506, 0.601, 6.276], [8.896, 1.916, 8.339], [2.382, 0.384, 0.067], [7.049, 7.96, 0.472], [3.366, 6.988, 8.193], [4.621, 5.993, 3.141], [1.731, 3.119, 6.869], [6.664, 0.645, 7.33], [3.885, 0.997, 8.086], [1.163, 7.351, 3.378], [4.586, 9.41, 6.746], [3.986, 6.272, 0.253], [8.871, 9.618, 1.88], [8.082, 10.358, 9.834], [5.13, 3.76, 4.905]], "O": [[3.844, 8.853, 9.784], [1.429, 5.754, 6.803], [8.275, 7.801, 5.871], [10.177, 8.784, 10.273], [7.973, 5.185, 9.368], [9.699, 4.093, 0.133], [7.948, 10.097, 4.514], [4.709, 2.447, 0.324], [0.513, 4.88, 2.304], [3.364, 7.268, 5.589], [8.832, 9.813, 7.204], [1.216, 1.933, 9.06], [5.192, 8.357, 4.298], [2.484, 4.641, 4.59], [1.288, 9.97, 2.295], [10.392, 6.332, 9.649]], "Si": [[8.205, 6.756, 4.624], [4.61, 2.269, 1.925], [0.277, 7.679, 4.82], [3.97, 8.768, 5.312], [9.216, 10.277, 3.443], [6.69, 4.256, 5.486], [0.295, 1.498, 4.859], [9.427, 10.013, 0.256], [1.427, 4.528, 7.865], [10.35, 3.676, 1.541], [1.492, 3.515, 5.253], [2.338, 7.082, 6.846], [5.869, 6.942, 3.837], [10.654, 7.359, 0.153], [6.609, 4.397, 8.592], [4.971, 0.407, 6.852], [9.049, 2.76, 4.04], [8.165, 7.964, 1.789], [1.033, 1.427, 10.63], [3.862, 5.659, 9.193], [4.005, 4.58, 3.935], [5.922, 2.223, 4.388], [8.768, 9.315, 5.691], [10.583, 6.285, 2.81], [1.156, 9.836, 5.734], [6.042, 1.757, 10.331], [2.747, 10.482, 1.599], [1.789, 8.379, 2.209], [6.606, 9.412, 10.264], [9.644, 4.903, 9.434], [8.691, 1.422, 9.965], [4.685, 5.266, 1.549], [3.256, 7.853, 0.311], [7.315, 2.228, 7.692], [7.503, 10.041, 8.114]]}}, "structure_relaxed_by_dft": {"cubic_cell_side_angstrom": 10.666, "positions_angstrom": {"Al": [[3.825, 0.004, 9.642], [7.276, 3.337, 1.664], [2.843, 2.467, 8.23], [3.3, 0.823, 4.365], [2.182, 2.644, 2.492], [4.73, 8.251, 8.169], [10.657, 2.272, 7.662], [6.62, 6.156, 10.469]], "N": [[1.547, 7.559, 0.672], [1.874, 2.088, 4.266], [10.22, 9.271, 4.649], [3.44, 1.097, 2.47], [7.161, 3.905, 7.039], [6.272, 4.866, 1.113], [8.933, 3.528, 2.513], [6.441, 8.78, 8.629], [10.406, 3.175, 5.073], [9.814, 6.354, 4.385], [4.92, 1.058, 5.198], [7.547, 2.069, 0.34], [7.42, 7.388, 3.205], [0.952, 2.57, 1.213], [5.548, 5.632, 8.969], [6.76, 5.862, 4.976], [9.733, 1.158, 3.701], [10.116, 0.801, 10.646], [1.026, 8.171, 6.32], [2.636, 9.848, 4.85], [6.197, 2.75, 8.907], [3.729, 3.778, 2.329], [5.521, 0.086, 10.445], [10.469, 4.125, 8.177], [7.496, 2.821, 4.802], [9.608, 6.95, 1.53], [6.059, 2.189, 2.677], [3.405, 8.83, 1.742], [2.824, 4.308, 8.856], [0.498, 0.621, 6.262], [8.879, 1.908, 8.313], [2.381, 0.366, 0.066], [7.022, 7.929, 0.471], [3.344, 6.968, 8.176], [4.607, 5.988, 3.129], [1.748, 3.105, 6.846], [6.654, 0.644, 7.3], [3.874, 0.99, 8.066], [1.151, 7.33, 3.382], [4.568, 9.377, 6.737], [3.953, 6.238, 0.261], [8.845, 9.587, 1.872], [8.056, 10.33, 9.805], [5.109, 3.747, 4.883]], "O": [[3.853, 8.813, 9.768], [1.424, 5.733, 6.779], [8.256, 7.787, 5.868], [10.134, 8.743, 10.231], [7.951, 5.176, 9.34], [9.693, 4.048, 0.1], [7.91, 10.077, 4.499], [4.683, 2.445, 0.319], [0.535, 4.864, 2.282], [3.345, 7.246, 5.572], [8.831, 9.801, 7.189], [1.224, 1.916, 9.031], [5.173, 8.36, 4.278], [2.461, 4.649, 4.565], [1.277, 9.951, 2.299], [10.387, 6.295, 9.609]], "Si": [[8.171, 6.735, 4.628], [4.597, 2.26, 1.918], [0.264, 7.648, 4.825], [3.951, 8.751, 5.301], [9.185, 10.252, 3.428], [6.659, 4.254, 5.475], [0.293, 1.506, 4.833], [9.398, 9.979, 0.249], [1.414, 4.505, 7.84], [10.329, 3.663, 1.523], [1.488, 3.515, 5.24], [2.322, 7.067, 6.836], [5.847, 6.94, 3.828], [10.624, 7.323, 0.15], [6.582, 4.391, 8.564], [4.96, 0.401, 6.836], [9.024, 2.773, 4.02], [8.142, 7.934, 1.783], [1.041, 1.413, 10.6], [3.84, 5.643, 9.178], [3.986, 4.583, 3.925], [5.909, 2.212, 4.369], [8.741, 9.302, 5.676], [10.554, 6.256, 2.807], [1.138, 9.813, 5.725], [6.017, 1.748, 10.3], [2.745, 10.449, 1.602], [1.776, 8.357, 2.215], [6.579, 9.381, 10.24], [9.622, 4.874, 9.38], [8.677, 1.427, 9.939], [4.673, 5.254, 1.545], [3.247, 7.823, 0.323], [7.302, 2.224, 7.665], [7.495, 10.016, 8.093]]}}, "run_times": ["melt and quench on the learned potential PET-MAD-S 1.6 (with VASP's single points, to correct its pressure), 6 runs (98 to 103 atoms): 6,496 to 8,122 s each on 4 vCPUs (AMD EPYC).", "r²SCAN+rVV10 relaxation in VASP, 6 runs (98 to 103 atoms): 198 to 329 s each on 16 vCPUs (AMD EPYC, Intel Xeon).", "r²SCAN response to a field in VASP, 4 runs (98 to 103 atoms): 433 to 1,147 s each on 16 vCPUs (AMD EPYC, Intel Xeon).", "r²SCAN+rVV10 force constants in VASP, 4 runs (98 to 103 atoms): 408 to 1,226 s each on 16 vCPUs (AMD EPYC).", "r²SCAN+rVV10 elastic constants in VASP, 6 runs (98 to 103 atoms): 571 to 1,103 s each on 16 vCPUs (AMD EPYC, Intel Xeon).", "HSE06 levels in VASP, 4 runs (98 to 103 atoms): 82 to 128 s each on 16 vCPUs (AMD EPYC, Intel Xeon).", "r²SCAN optical spectrum in VASP, 4 runs (98 to 103 atoms): 306 to 576 s each on 16 vCPUs (AMD EPYC, Intel Xeon)."]}